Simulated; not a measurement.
{"formula": "LaMg2TaN4", "space_group": "Pmn2_1", "property": "electric field gradients and quadrupole couplings", "method": {"name": "r²SCAN", "program": "dft", "known_error": "In our tests on 74 crystals, 83 quadrupole couplings of various elements lay typically 10% from the measured ones, and within 25% four times in five, though small ones can be far off."}, "notes": ["The gradients are for atoms at rest. Vzz is the tensor's principal value of largest size. A coupling is the size of eQVzz/h, for the isotope's tabulated quadrupole moment Q (Stone, IAEA, INDC(NDS)-0833, 2021). A site's number counts its element's sites in the structure's order.", "Spin–orbit coupling is left out, which can move the gradients at and beside Ta. In our tests it moved some heavy elements' by next to nothing, and Bi's in Bi₂Se₃ by over half.", "The remaining notes are on the crystal's structure and ground state.", "The gap in r²SCAN is typically 20 to 30% too narrow, by our tests."], "caution": "Some of these results are doubtful; see the notes after them.", "structure": {"cell": {"a": 7.399, "b": 5.925, "c": 5.478}, "sites": [["La", "2a", 0, 0.1785, 0], ["Mg", "4b", 0.2493, 0.3316, 0.4849], ["Ta", "2a", 0, 0.8061, 0.4801], ["N", "2a", 0, 0.1348, 0.5342], ["N", "2a", 0, 0.7853, 0.1264], ["N", "4b", 0.2159, 0.6612, 0.6066]], "relaxed_in": "r²SCAN", "starting_structure": "a calculated one from the Alexandria database"}, "values": {"sites": {"La": {"Vzz_1e21_V_per_m2": 9.38, "asymmetry": 0.89, "isotope": "139La", "quadrupole_coupling_size_MHz": 46.7, "highest_NQR_line_MHz": 9.17}, "Mg": {"Vzz_1e21_V_per_m2": 0.66, "asymmetry": 0.54, "isotope": "25Mg", "quadrupole_coupling_size_MHz": 3.2, "highest_NQR_line_MHz": 0.913}, "Ta": {"Vzz_1e21_V_per_m2": 15.7, "asymmetry": 0.49, "isotope": "181Ta", "quadrupole_coupling_size_MHz": 1200, "highest_NQR_line_MHz": 251}, "N1": {"Vzz_1e21_V_per_m2": -2.11, "asymmetry": 0.56, "Vzz_axis": "at 23° to its shortest bond (to Ta)", "isotope": "14N", "quadrupole_coupling_size_MHz": 1.04, "highest_NQR_line_MHz": 0.928}, "N2": {"Vzz_1e21_V_per_m2": 1.39, "asymmetry": 0.99, "isotope": "14N", "quadrupole_coupling_size_MHz": 0.685, "highest_NQR_line_MHz": 0.684}, "N3": {"Vzz_1e21_V_per_m2": -1.65, "asymmetry": 0.58, "Vzz_axis": "at 29° to its shortest bond (to Ta)", "isotope": "14N", "quadrupole_coupling_size_MHz": 0.815, "highest_NQR_line_MHz": 0.729}}}, "ground_state": {"method": "r²SCAN", "program": "dft", "energy_above_hull_meV_per_atom": 15, "magnetic_order": "none"}, "notes_on_the_results": {"notes": ["By Löwdin's projections, N1's p orbital along the axis of Vzz holds 1.50 electrons, and the two across it 1.49 each on average; N2's p orbital along the axis of Vzz holds 1.52 electrons, and the two across it 1.48 each on average; N3's p orbital along the axis of Vzz holds 1.48 electrons, and the two across it 1.52 each on average. These counts move charge from anions to cations, so they compare only between sites with like neighbours, and to about 0.03 electron. In our tests an imbalance of under 0.2 electron followed the gradient poorly.", "Where the asymmetry is near 1, Vzz's sign and axis say little."]}, "run_times": {"this_property": ["r²SCAN single point with electric field gradients (16 atoms, 160 k-points): 22 s on 4 vCPUs (AMD EPYC).", "r²SCAN single point (16 atoms, 160 k-points): 45 s on 4 vCPUs (AMD EPYC).", "Together these used 4.5 vCPU-minutes."]}}